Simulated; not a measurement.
{"formula": "Y2IrZn", "space_group": "Amm2", "property": "Bader charges", "method": {"name": "r²SCAN, with Bader's analysis of the density", "program": "our DFT code", "known_error": "In our tests on over 100 crystals, our DFT code's and VASP's mean charges of an element differed by 0.01 e in the median, and by about 0.3 e at most, in perchlorates, where our DFT code's match a calculation with all the electrons."}, "notes": ["A Bader charge is not an oxidation state: in a salt it's usually smaller, and in an alloy it also counts how the atoms share the space.", "Our own script averages the atoms' charges, and gives any maximum of the density on a bond between two like atoms of a non-metal or metalloid to those atoms.", "Electrons between the atoms, as in an electride, count as an atom's unless the density has a maximum there.", "The values leave out spin–orbit coupling."], "structure": {"cell": {"a": 4.28, "b": 3.92, "c": 10.621}, "sites": [["Y", "2a", 0, 0, 0], ["Y", "2b", 0.5, 0, 0.2793], ["Ir", "2a", 0, 0, 0.7121], ["Zn", "2b", 0.5, 0, 0.5705]], "relaxed_in": "r²SCAN", "starting_structure": "a calculated one from the Alexandria database"}, "values": {"mean_charges_e": {"Y": 1.6, "Ir": -2.24, "Zn": -0.96}, "mean_basin_volumes_Å3": {"Y": 16.8, "Ir": 32.4, "Zn": 23.2}}, "ground_state": {"method": "r²SCAN", "program": "our DFT code", "energy_above_hull_meV_per_atom": 43, "magnetic_order": "none"}, "notes_on_the_results": {"notes": ["The remaining notes are on the crystal's structure and ground state.", "Another structure of this formula, one from Alexandria in space group P2_1/m, lies 33 meV per atom below the crystal."]}, "run_times": {"this_property": ["Our DFT code, r²SCAN single point with Bader charges (4 atoms, 2,352 k-points): 77 s on 4 vCPUs (Intel Xeon)."]}}